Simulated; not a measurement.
{"formula": "Ni3InTe2", "space_group": "I4/mmm", "property": "relaxed structure and formation energy", "method": {"name": "r²SCAN", "program": "dft", "known_error": "On magnetic metals in our tests, it missed measured formation enthalpies by 0.08 eV per atom and volumes by 2% on average. Its competing phases and elements may have used any of our builds. Put on one zero, their energies agreed within 0.13 meV per atom in nine of ten, but about one magnetic run in fifty ended in another state."}, "notes": ["A learned potential took the relaxation's first steps, and DFT finished it. No distortion of lower symmetry was looked for, except any that an order of spins or orbitals brings, so the crystal may be unstable against one.", "The values with spin–orbit coupling rest on a further run, with no atom moved and the spins started along c. All the others leave it out.", "The hull is built from a list of measured and predicted phases of these elements, in the same method. Most of those were relaxed by a learned potential and then loosely by DFT, which in a few left the potential's cell as it was.", "In our tests the cohesive energies of 22 transition metals missed by 0.4 eV per atom on average, and a compound carries its elements' errors in proportion.", "The states at the Fermi level are averaged over about 0.1 eV.", "A label such as Ni1 counts that element's sites, in the structure's order.", "Our list of phases has no other structure of this formula, so none was compared."], "caution": "Some of these results are doubtful; see the notes after them.", "structure": {"cell": {"a": 3.767, "c": 16.502}, "sites": [["Ni", "2a", 0, 0, 0], ["Ni", "4d", 0, 0.5, 0.25], ["In", "2b", 0, 0, 0.5], ["Te", "4e", 0, 0, 0.1504]], "relaxed_in": "r²SCAN", "before_relaxation": {"source": "a calculated one from the Alexandria database", "space_group": "I4/mmm", "cell": {"a": 3.806, "c": 16.569}, "sites": [["Ni", "2a", 0, 0, 0], ["Ni", "4d", 0, 0.5, 0.25], ["In", "2b", 0, 0, 0.5], ["Te", "4e", 0, 0, 0.1504]]}}, "values": {"formation_energy_eV_per_atom": -0.136, "energy_above_hull_meV_per_atom": 91, "cohesive_energy_eV_per_atom": 3.62, "band_gap_eV": 0.0, "states_at_fermi_level_per_eV_per_atom": 0.46, "unenhanced_sommerfeld_coefficient_mJ_per_K2_per_mol_of_atoms": 1.09, "density_g_per_cm3": 7.75, "volume_Å3_per_atom": 19.51, "magnetic_order": "ferromagnetic", "kind_of_order_is_decided_in_this_method": false, "net_moment_μB_per_formula_unit": 0.95, "formation_energy_with_spin_orbit_eV_per_atom": -0.129, "band_gap_with_spin_orbit_eV": 0.0, "states_at_fermi_level_with_spin_orbit_per_eV_per_atom": 0.48, "dimensions_of_bonding": 3, "is_polar": false, "nearest_neighbours_Å": {"Ni–Te": 2.48, "Ni–In": 2.66}, "neighbours": {"Ni1": "2 Te at 2.48 Å and 4 In at 2.66 Å", "Ni2": "4 Te at 2.50 Å and 4 Ni at 2.66 Å [NiTe₄ tetrahedron, angles 98 to 116°]", "In": "4 Ni at 2.66 Å [square]", "Te": "5 Ni (1 at 2.48 and 4 at 2.50 Å)"}, "shortest_distances_of_other_pairs_Å": {"In–In": 3.77}, "lowest_mixture_of_other_formulas": [{"formula": "Ni3Te2", "space_group": "R32", "share_of_atoms": 0.417, "formation_energy_eV_per_atom": -0.162, "structure_is_by_analogy": true}, {"formula": "InTe", "space_group": "P6_3/mmc", "share_of_atoms": 0.333, "formation_energy_eV_per_atom": -0.48, "structure_is_by_analogy": true}, {"formula": "Ni", "share_of_atoms": 0.25}], "energy_above_that_mixture_meV_per_atom": 91}, "notes_on_the_results": {"notes": ["Through its 2 Te, Ni1 shares corners with 8 Ni (Ni–Te–Ni 131°). Through its 4 Te, Ni2 shares edges with 4 Ni, and corners with 8 Ni (Ni–Te–Ni 98 to 131°). That count leaves out In.", "The formation energy is relative to ferromagnetic fcc Ni, tetragonal In and trigonal Te.", "The Ni₃Te₂ in the mixture lies 14 meV per atom below a measured form, which is in space group P2_1/m (COD 1533591).", "The magnetic order is undecided, since the lowest states are too close to rank with confidence. DFT often gives a metal weak moments that the real one lacks, so this one's may not be real."]}, "run_times": {"relaxation_and_ground_state": ["The learned potential PET-OMat, first guess at the structure, which DFT may not use (6 atoms): 11 s on 4 vCPUs (AMD EPYC).", "r²SCAN single point, 9 runs: from 7 s (6 atoms, 72 k-points, spin-polarised) to 22 s (6 atoms, 800 k-points, spin-polarised) on 4 vCPUs (AMD EPYC), summing to 2.1 min.", "r²SCAN single point, 3 runs (spin-polarised): from 13 s (12 atoms, 392 k-points) to 34 s (24 atoms, 144 k-points, light settings) on 16 vCPUs (AMD EPYC), summing to 65 s.", "r²SCAN relaxation (6 atoms, 400 k-points, spin-polarised, 5 steps): 9 s on 16 vCPUs (AMD EPYC).", "r²SCAN single point, 3 runs (spin-polarised, light settings): from 46 s (12 atoms, 288 k-points) to 1.9 min (24 atoms, 144 k-points) on 16 vCPUs (AMD EPYC), summing to 3.6 min.", "r²SCAN single point (12 atoms, 196 k-points, spin-polarised, light settings): 1.8 min on 4 vCPUs (AMD EPYC).", "r²SCAN single point with band energies (6 atoms, 784 k-points, bands at 184 k-points, spin-polarised): 15 s on 16 vCPUs (AMD EPYC).", "r²SCAN single point with density of states (6 atoms, 243 k-points, 1,944-point k-mesh for the density of states, spin-polarised): 13 s on 16 vCPUs (AMD EPYC).", "r²SCAN+SOC single point with density of states (6 atoms, 243 k-points, 1,944-point k-mesh for the density of states): 28 s on 16 vCPUs (AMD EPYC).", "Together these used 1.8 vCPU-hours."]}}